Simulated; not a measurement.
{"series": "A molecule breaks one of a surface atom's bonds (the etchant: F₂; the proton's relay: none; the surface: Si(100)-(2×1), with one H on each dimer atom; the site: 1; the bond: to *SiH (a dimer bond); the atom's end groups: H; the atom's bonds to the solid: 3)", "what_changes": "the reacting element", "about": "These values are gathered from the members' own records, and the series may have further members that aren't given here. A pair of members is compared in the methods that have both. The methods disagree on it if two put it in opposite orders, each by more than any stated margin, and it's otherwise too close to tell if one is within that margin. Signs are counted likewise. A percentage is null where the mean size is within the margin. Agreement between methods doesn't show that they're right.", "quantities": [{"quantity": "the reaction energy, in eV", "methods_and_checks": ["Plane-wave PAW DFT on slabs in the DFT code, with no zero-point terms. A learned potential proposed the structures, r²SCAN+rVV10 converged them, and any other method is a single point on those. Where 17 saddles from the same search were set against experiments, mostly for small molecules on silicon and metals, r²SCAN+rVV10's energy from the gas was off by 0.38 eV on average (70% of their mean size), and too low in 16. Against seven measured activation energies of eliminations from silanes, halodisilanes and germanes in the gas, r²SCAN+rVV10 with zero-point terms was off by 0.18 eV on average (8%), and missed our mark on the changes between like reactions (0.28 eV off, or about 100% of their mean size). On those molecules ωB97M-V (7%) and CCSD(T) (5%) met our marks. The highest step of one atom's removal didn't predict the measured activation energies of eight whole etches of Si and SiO₂, and missed our mark. Three of those, all by halogens or their atoms, had a stage for which no path to a stable product was found, and the other five were off by 0.8 eV on average (about 80%). RPBE has no dispersion term, so can put a state that dispersion binds, as it does a large adsorbed molecule, far too high. The methods' agreement is therefore also counted without it."], "members": [{"member": "Ge", "note": "Its own record lists a doubt. A search for the etchant's first reaction there has a record of its own. It's to the lowest product found. The first search's product gives -7.01 eV in r²SCAN+rVV10.", "r²SCAN+rVV10": -7.17, "HSE06-D3(BJ)": -6.99, "rev-vdW-DF2": -6.84, "RPBE": -6.25, "ωB97M-V": -7.27}, {"member": "Si", "note": "Its own record lists a doubt. A search for the etchant's first reaction there has a record of its own. It's to the lowest product found. The first search's product gives -7.86 eV in r²SCAN+rVV10.", "r²SCAN+rVV10": -7.94, "HSE06-D3(BJ)": -7.77, "rev-vdW-DF2": -7.57, "RPBE": -6.98, "ωB97M-V": -8.06}], "agreement": {"margin": 0.03, "all methods but RPBE": {"on_each_member's_sign": {"agree": 2, "disagree": 0}, "on_each_pair's_order": {"agree": 1, "disagree": 0}}, "all methods": {"on_each_member's_sign": {"agree": 2, "disagree": 0}, "on_each_pair's_order": {"agree": 1, "disagree": 0}}, "HSE06-D3(BJ) against r²SCAN+rVV10": {"on_each_member's_sign": {"agree": 2, "disagree": 0}, "on_each_pair's_order": {"agree": 1, "disagree": 0}, "mean_difference": 0.175, "mean_absolute_difference_as_percent_of_the_mean_size": 2.3, "mean_absolute_difference_in_changes_between_members_as_percent_of_their_mean_size": 1.3}, "rev-vdW-DF2 against r²SCAN+rVV10": {"on_each_member's_sign": {"agree": 2, "disagree": 0}, "on_each_pair's_order": {"agree": 1, "disagree": 0}, "mean_difference": 0.35, "mean_absolute_difference_as_percent_of_the_mean_size": 4.6, "mean_absolute_difference_in_changes_between_members_as_percent_of_their_mean_size": 5.2}, "ωB97M-V against r²SCAN+rVV10": {"on_each_member's_sign": {"agree": 2, "disagree": 0}, "on_each_pair's_order": {"agree": 1, "disagree": 0}, "mean_difference": -0.11, "mean_absolute_difference_as_percent_of_the_mean_size": 1.5, "mean_absolute_difference_in_changes_between_members_as_percent_of_their_mean_size": 2.6}, "RPBE against r²SCAN+rVV10": {"on_each_member's_sign": {"agree": 2, "disagree": 0}, "on_each_pair's_order": {"agree": 1, "disagree": 0}, "mean_difference": 0.94, "mean_absolute_difference_as_percent_of_the_mean_size": 12.4, "mean_absolute_difference_in_changes_between_members_as_percent_of_their_mean_size": 5.2}}}]}